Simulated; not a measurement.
{"material": "Mo₂N on InAlP₂(001)", "family": "metallic compounds on III–V and II–VI semiconductors", "design": {"semiconductor": "InAlP2", "face": "(001)", "contact": "Mo2N"}, "name": "Mo₂N on InAlP₂(001)", "semiconductor": "InAlP2", "semiconductor_face": "(001)", "contact": "Mo2N", "contact_structure": "relaxed from COD 1541975", "contact_space_group": "I4_1/amd", "spin": "none, so any magnetic order is left out", "terminating_element": null, "segregated_element": null, "method": "Periodic cells of alternating semiconductor and contact, each with two interfaces and its own orientation of the contact, which takes the strain. The learned potential PET-MAD chose each cell's endings and arrangement. Our DFT code then relaxed all but the semiconductor's middle in r²SCAN (PAW, 480 eV). A barrier joins r²SCAN's Fermi level to the bulk's HSE06 band edges through the electrostatic potential in that middle, with spin–orbit coupling in the valence edge. It and the interface energy are means of the cell's two interfaces. The interface energy is against the bulk semiconductor and the strained contact, whose strain energy is the learned potential's, at the chemical potentials given, which are in the middle of any range that is left free, and against the pure element for any added atoms. That with no reservoir has each cell at the potentials that favour it least, of those that the two crystals allow with the difference between the two mixed elements held as given. A relaxation has settled once its forces are under 0.12 eV/Å and the next step promises under 0.03 eV, or once they are under 0.35 eV/Å and two steps have gained under 0.03 eV.", "check_against_measurements": {"summary": "This method failed its comparison with measurements on such contacts. Against 47 published barriers of cleanly laid contacts on III–V crystals, nearly all pure metals and two on an antimony-covered face, it was 0.30 eV off (root mean square), and 0.19 eV too low on average. The difference between two contacts on one crystal was 0.22 eV off, which is worse than the 0.17 eV of predicting none, though the difference between two semiconductors under one metal did beat that. These compounds, the ordered alloys and interface energies are unchecked. So these values are this method's, and aren't known to be a real contact's.", "properties": {}}, "notes": ["every interface is clean and at 0 K; the search lets the outer 3 to 4 Å of each crystal mix, which for a reactive metal can take up most or all of the contact, as that may be only 11 Å thick", "the search is short and can miss the lowest arrangement, and the barriers have no image lowering or band bending", "the k-mesh is shifted to leave out the zone's centre, so states at a band's very edge aren't sampled; a negative barrier means that the Fermi level lies in the band, and its size is rough", "VASP supplied the band edges' small steps from the k-mesh to the true extrema, and the spin–orbit shift", "the two mixed elements' chemical potentials differ as the energies of formation of InP and AlP do, or as nearly as the contact allows", "InAlP₂ is an ordered crystal, which stands for the alloy with equal parts"], "caution": "Some of these results are doubtful; see the notes after them.", "electron_barrier_eV": 1.26, "hole_barrier_eV": 0.97, "hse06_band_gap_eV": 2.23, "interface_energy_J_per_m2": 0.85, "interface_energy_with_no_reservoir_J_per_m2": 1.09, "values_are": "means over the cells", "cells_without_a_result": 0, "barrier_standard_error_eV": 0.08, "barrier_standard_error_is": "from these cells' scatter", "chemical_potentials_against_the_elements_eV": {"In": -0.36, "Al": -1.1, "P": -0.36, "Mo": -0.24, "N": -0.48}, "cells": [{"contact_face": "(110)", "contact_strains_percent": [1.3, -0.0], "area_angstrom2": 96.6, "formula": "Al24In24Mo80N40P52", "electron_barrier_eV": 1.36, "hole_barrier_eV": 0.87, "interface_energy_J_per_m2": 0.97, "k_mesh": [4, 2, 1], "largest_force_eV_per_angstrom": 0.097, "relaxation_settled": true, "thickest_mixed_layer_angstrom": 0.3, "contact_atoms": 120, "contact_atoms_over_3.6_angstrom_from_the_semiconductors": 83, "structure_from_the_learned_potential": {"lattice_angstrom": [[8.024, 0.0, 0.0], [0.0, 12.035, 0.0], [1.9, -2.94, 38.962]], "species": ["Mo", "Mo", "Mo", "Mo", "Mo", "Mo", "Mo", "Mo", "N", "N", "N", "N", "Mo", "Mo", "Mo", "Mo", "Mo", "N", "Mo", "N", "N", "N", "Mo", "Mo", "Mo", "Mo", "Mo", "Mo", "Mo", "Mo", "N", "Mo", "Mo", "N", "N", "P", "P", "P", "P", "In", "In", "In", "In", "In", "In", "P", "P", "P", "P", "P", "P", "Al", "Al", "Al", "Al", "Al", "Al", "P", "P", "P", "P", "P", "P", "In", "In", "In", "In", "In", "In", "P", "P", "P", "P", "P", "P", "Al", "Al", "Al", "Al", "Al", "Al", "P", "P", "P", "P", "P", "P", "In", "In", "In", "In", "In", "In", "P", "P", "P", "P", "P", "P", "Al", "Al", "Al", "Al", "Al", "Al", "P", "P", "P", "P", "P", "P", "In", "In", "In", "In", "In", "In", "P", "P", "P", "P", "P", "P", "Al", "Al", "Al", "Al", "Al", "Al", "P", "P", "P", "P", "Mo", "P", "P", "N", "Mo", "N", "Mo", "Mo", "N", "Mo", "N", "N", "Mo", "Mo", "Mo", "Mo", "N", "Mo", "Mo", "Mo", "Mo", "Mo", "Mo", "N", "N", "N", "Mo", "Mo", "Mo", "Mo", "N", "Mo", "N", "N", "Mo", "Mo", "Mo", "N", "Mo", "N", "N", "N", "N", "Mo", "Mo", "Mo", "Mo", "Mo", "Mo", "Mo", "Mo", "N", "N", "N", "N", "Mo", "Mo", "Mo", "Mo", "Mo", "Mo", "Mo", "Mo", "N", "N", "N", "N", "Mo", "Mo", "Mo", "Mo", "Mo", "Mo", "Mo", "Mo", "N", "N", "N", "N", "Mo", "Mo", "Mo", "Mo", "Mo", "Mo", "Mo", "Mo"], "cartesian_positions_angstrom": [[1.921, 10.135, -15.484], [6.161, 10.127, -15.489], [2.145, 1.094, -15.444], [5.921, 1.137, -15.424], [6.149, 4.107, -15.431], [1.9, 4.122, -15.421], [5.88, 7.115, -15.405], [2.135, 7.086, -15.405], [0.017, 1.109, -15.466], [-0.004, 7.095, -15.445], [4.021, 4.134, -15.366], [4.029, 10.093, -15.35], [7.933, 8.686, -14.074], [0.083, 11.59, -14.069], [7.876, 2.666, -13.952], [3.936, 11.726, -13.945], [0.139, 5.5, -13.942], [6.032, 11.572, -13.963], [4.065, 2.532, -13.912], [1.99, 8.653, -13.934], [6.064, 5.616, -13.881], [1.931, 2.535, -13.889], [4.083, 8.509, -13.849], [3.937, 5.705, -13.826], [5.959, 1.084, -12.57], [1.851, 7.11, -12.544], [2.05, 1.034, -12.512], [6.161, 7.134, -12.499], [1.95, 4.084, -12.467], [6.061, 4.066, -12.46], [4.005, 4.077, -12.429], [1.655, 10.143, -12.455], [6.402, 10.165, -12.411], [4.003, 1.126, -12.328], [8.015, 4.061, -12.315], [4.025, 10.161, -12.024], [4.008, 7.187, -11.723], [0.015, 11.978, -11.617], [8.0, 8.434, -11.571], [1.999, 2.44, -9.994], [6.034, 2.377, -9.991], [6.034, 5.589, -9.976], [1.985, 5.642, -9.965], [1.953, 10.136, -9.72], [6.053, 10.07, -9.695], [4.016, 2.032, -8.388], [4.013, 5.941, -8.366], [0.004, 2.082, -8.352], [8.023, 6.004, -8.339], [3.999, 10.014, -8.206], [8.025, 10.055, -8.101], [4.017, 3.989, -7.007], [4.013, 0.069, -7.017], [4.01, 7.93, -7.019], [0.005, 4.034, -6.994], [8.027, 0.113, -6.979], [0.001, 7.962, -6.975], [6.011, 0.022, -5.697], [6.02, 4.011, -5.688], [6.007, 8.005, -5.697], [2.018, 0.022, -5.695], [2.013, 4.01, -5.688], [2.017, 8.002, -5.694], [6.018, 10.03, -4.14], [6.018, 2.006, -4.14], [6.018, 6.018, -4.14], [2.006, 10.03, -4.14], [2.006, 2.006, -4.14], [2.006, 6.018, -4.14], [0.0, 10.03, -2.588], [0.0, 2.006, -2.588], [0.0, 6.018, -2.588], [4.012, 10.03, -2.588], [4.012, 2.006, -2.588], [4.012, 6.018, -2.588], [0.0, 0.0, -1.294], [0.0, 4.012, -1.294], [0.0, 8.024, -1.294], [4.012, 12.035, -1.294], [4.012, 4.012, -1.294], [4.012, 8.024, -1.294], [6.018, 0.0, 0.0], [6.018, 4.012, 0.0], [6.018, 8.024, 0.0], [2.006, 0.0, 0.0], [2.006, 4.012, 0.0], [2.006, 8.024, 0.0], [6.018, 10.03, 1.552], [6.018, 2.006, 1.552], [6.018, 6.018, 1.552], [2.006, 10.03, 1.552], [2.006, 2.006, 1.552], [2.006, 6.018, 1.552], [0.0, 10.03, 3.104], [0.0, 2.006, 3.104], [0.0, 6.018, 3.104], [4.012, 10.03, 3.104], [4.012, 2.006, 3.104], [4.012, 6.018, 3.104], [0.0, 0.0, 4.398], [0.0, 4.012, 4.398], [0.0, 8.024, 4.398], [4.012, 12.035, 4.398], [4.012, 4.012, 4.398], [4.012, 8.024, 4.398], [6.012, -0.037, 5.718], [6.016, 3.962, 5.682], [6.024, 8.08, 5.703], [2.013, -0.041, 5.712], [2.007, 3.975, 5.63], [2.0, 8.104, 5.698], [1.935, 6.012, 7.098], [6.062, 6.016, 7.162], [2.037, 2.001, 7.22], [5.961, 1.962, 7.294], [6.05, 10.043, 7.374], [2.014, 10.058, 7.392], [3.967, 6.08, 8.534], [0.025, 1.972, 8.704], [0.021, 5.96, 8.708], [3.96, 1.957, 8.838], [4.042, 9.961, 8.977], [0.01, 10.005, 8.989], [3.956, 4.12, 9.734], [7.994, 3.944, 10.0], [3.977, 7.84, 10.09], [0.081, 0.095, 10.122], [0.083, 7.857, 10.177], [3.978, 11.199, 11.011], [5.85, 4.013, 11.165], [2.07, 3.952, 11.171], [6.006, 7.458, 11.199], [6.055, 0.669, 11.235], [3.914, 1.905, 11.425], [2.074, 7.733, 11.48], [1.858, 0.137, 11.748], [4.29, 10.129, 12.559], [1.87, 9.85, 12.828], [3.95, 5.68, 12.988], [5.931, 5.764, 13.022], [5.958, 2.435, 13.068], [7.941, 2.553, 13.086], [1.972, 5.612, 13.109], [7.964, 5.657, 13.114], [0.052, 8.823, 13.14], [1.884, 2.504, 13.142], [6.01, 8.782, 13.172], [5.564, 11.709, 13.3], [3.834, 4.158, 14.483], [5.923, 4.102, 14.516], [3.724, 10.127, 14.538], [7.889, 7.259, 14.544], [0.027, 4.045, 14.556], [4.08, 7.079, 14.559], [3.986, 1.119, 14.593], [7.897, 1.159, 14.644], [1.963, 7.108, 14.645], [1.94, 1.114, 14.648], [5.85, 10.215, 14.692], [7.913, 10.07, 14.714], [1.997, 5.577, 16.001], [5.778, 5.665, 15.968], [6.069, 2.583, 15.996], [3.885, 8.691, 16.028], [2.02, 11.664, 16.047], [3.958, 2.632, 16.065], [7.9, 5.638, 16.038], [5.998, 8.602, 16.061], [1.838, 2.653, 16.052], [1.769, 8.619, 16.064], [7.913, 11.662, 16.128], [5.783, 11.69, 16.118], [5.984, 1.172, 17.609], [2.005, 10.169, 17.564], [6.004, 7.126, 17.556], [2.039, 4.128, 17.612], [7.993, 4.096, 17.49], [3.893, 1.085, 17.552], [7.948, 10.095, 17.556], [3.929, 7.099, 17.509], [4.1, 4.172, 17.492], [0.054, 1.175, 17.517], [4.085, 10.148, 17.592], [0.064, 7.164, 17.482], [3.803, 5.662, 19.043], [7.806, 2.645, 19.053], [3.807, 11.674, 19.088], [7.818, 8.628, 19.078], [5.872, 5.655, 19.056], [1.856, 2.645, 19.052], [5.883, 11.68, 19.084], [1.86, 8.65, 18.99], [1.735, 5.642, 19.051], [5.737, 2.649, 19.073], [1.742, 11.685, 19.033], [5.756, 8.638, 19.071], [6.028, 4.182, 20.556], [2.029, 1.157, 20.529], [6.039, 10.174, 20.564], [2.017, 7.193, 20.496], [7.964, 7.145, 20.558], [3.961, 4.167, 20.536], [7.976, 1.149, 20.547], [3.976, 10.178, 20.531], [4.09, 7.16, 20.547], [0.07, 4.159, 20.53], [4.102, 1.17, 20.554], [0.08, 10.193, 20.522], [3.813, 8.696, 22.006], [7.845, 5.63, 22.04], [3.827, 2.667, 22.052], [7.829, 11.691, 22.036], [5.908, 8.726, 22.093], [1.923, 5.723, 22.015], [5.926, 2.735, 22.118], [1.896, 11.775, 22.075], [1.724, 8.659, 22.03], [5.758, 5.648, 22.089], [1.734, 2.632, 22.071], [5.748, 11.667, 22.108]]}, "structure_relaxed_in_r2scan": {"lattice_angstrom": [[8.024, 0.0, 0.0], [0.0, 12.035, 0.0], [1.929, -2.921, 38.968]], "species": ["Mo", "Mo", "Mo", "Mo", "Mo", "Mo", "Mo", "Mo", "N", "N", "N", "N", "Mo", "Mo", "Mo", "Mo", "Mo", "N", "Mo", "N", "N", "N", "Mo", "Mo", "Mo", "Mo", "Mo", "Mo", "Mo", "Mo", "N", "Mo", "Mo", "N", "N", "P", "P", "P", "P", "In", "In", "In", "In", "In", "In", "P", "P", "P", "P", "P", "P", "Al", "Al", "Al", "Al", "Al", "Al", "P", "P", "P", "P", "P", "P", "In", "In", "In", "In", "In", "In", "P", "P", "P", "P", "P", "P", "Al", "Al", "Al", "Al", "Al", "Al", "P", "P", "P", "P", "P", "P", "In", "In", "In", "In", "In", "In", "P", "P", "P", "P", "P", "P", "Al", "Al", "Al", "Al", "Al", "Al", "P", "P", "P", "P", "P", "P", "In", "In", "In", "In", "In", "In", "P", "P", "P", "P", "P", "P", "Al", "Al", "Al", "Al", "Al", "Al", "P", "P", "P", "P", "Mo", "P", "P", "N", "Mo", "N", "Mo", "Mo", "N", "Mo", "N", "N", "Mo", "Mo", "Mo", "Mo", "N", "Mo", "Mo", "Mo", "Mo", "Mo", "Mo", "N", "N", "N", "Mo", "Mo", "Mo", "Mo", "N", "Mo", "N", "N", "Mo", "Mo", "Mo", "N", "Mo", "N", "N", "N", "N", "Mo", "Mo", "Mo", "Mo", "Mo", "Mo", "Mo", "Mo", "N", "N", "N", "N", "Mo", "Mo", "Mo", "Mo", "Mo", "Mo", "Mo", "Mo", "N", "N", "N", "N", "Mo", "Mo", "Mo", "Mo", "Mo", "Mo", "Mo", "Mo", "N", "N", "N", "N", "Mo", "Mo", "Mo", "Mo", "Mo", "Mo", "Mo", "Mo"], "cartesian_positions_angstrom": [[1.892, 10.102, -15.446], [6.158, 10.052, -15.427], [2.165, 1.031, -15.396], [5.926, 1.08, -15.358], [6.157, 4.028, -15.391], [1.914, 4.084, -15.379], [5.865, 7.087, -15.374], [2.097, 7.063, -15.392], [0.042, 1.07, -15.445], [-0.029, 7.025, -15.452], [4.048, 4.082, -15.354], [4.02, 10.054, -15.362], [7.956, 8.577, -14.046], [0.09, 11.542, -14.058], [7.851, 2.624, -13.931], [3.917, 11.642, -13.973], [0.182, 5.448, -13.93], [6.035, 11.521, -13.908], [4.065, 2.504, -13.915], [2.026, 8.597, -13.919], [6.097, 5.566, -13.87], [1.927, 2.503, -13.856], [4.104, 8.491, -13.85], [3.964, 5.637, -13.83], [5.928, 1.01, -12.515], [1.882, 7.066, -12.521], [2.05, 0.985, -12.522], [6.187, 7.072, -12.51], [2.0, 4.1, -12.432], [6.023, 3.969, -12.431], [4.012, 4.03, -12.385], [1.7, 10.101, -12.489], [6.436, 10.105, -12.372], [4.008, 1.052, -12.295], [8.025, 4.014, -12.382], [4.056, 10.138, -11.999], [4.033, 7.193, -11.721], [0.034, 11.974, -11.569], [8.032, 8.366, -11.519], [2.006, 2.426, -9.995], [6.067, 2.394, -9.96], [6.033, 5.579, -9.968], [1.961, 5.624, -9.935], [1.964, 10.092, -9.724], [6.049, 10.04, -9.663], [4.02, 2.021, -8.408], [4.009, 5.94, -8.372], [0.026, 2.074, -8.354], [8.004, 6.001, -8.346], [3.992, 10.009, -8.199], [8.039, 10.051, -8.112], [4.012, 3.983, -7.017], [4.01, 0.071, -7.011], [4.007, 7.917, -7.009], [0.002, 4.028, -6.989], [8.028, 0.109, -6.974], [0.001, 7.956, -6.968], [6.01, 0.018, -5.698], [6.013, 4.009, -5.69], [6.006, 8.009, -5.696], [2.016, 0.019, -5.692], [2.013, 4.009, -5.689], [2.014, 8.005, -5.691], [6.018, 10.03, -4.14], [6.018, 2.006, -4.14], [6.018, 6.018, -4.14], [2.006, 10.03, -4.14], [2.006, 2.006, -4.14], [2.006, 6.018, -4.14], [0.0, 10.03, -2.588], [0.0, 2.006, -2.588], [0.0, 6.018, -2.588], [4.012, 10.03, -2.588], [4.012, 2.006, -2.588], [4.012, 6.018, -2.588], [0.0, 0.0, -1.294], [0.0, 4.012, -1.294], [0.0, 8.024, -1.294], [4.012, 12.035, -1.294], [4.012, 4.012, -1.294], [4.012, 8.024, -1.294], [6.018, 0.0, 0.0], [6.018, 4.012, 0.0], [6.018, 8.024, 0.0], [2.006, 0.0, 0.0], [2.006, 4.012, 0.0], [2.006, 8.024, 0.0], [6.018, 10.03, 1.552], [6.018, 2.006, 1.552], [6.018, 6.018, 1.552], [2.006, 10.03, 1.552], [2.006, 2.006, 1.552], [2.006, 6.018, 1.552], [0.0, 10.03, 3.104], [0.0, 2.006, 3.104], [0.0, 6.018, 3.104], [4.012, 10.03, 3.104], [4.012, 2.006, 3.104], [4.012, 6.018, 3.104], [0.0, 0.0, 4.398], [0.0, 4.012, 4.398], [0.0, 8.024, 4.398], [4.012, 12.035, 4.398], [4.012, 4.012, 4.398], [4.012, 8.024, 4.398], [6.009, -0.034, 5.723], [6.016, 3.969, 5.693], [6.024, 8.089, 5.71], [2.015, -0.03, 5.722], [2.008, 3.976, 5.645], [1.999, 8.105, 5.708], [1.944, 6.012, 7.099], [6.064, 6.027, 7.158], [2.054, 2.005, 7.235], [5.961, 1.965, 7.287], [6.038, 10.048, 7.372], [2.007, 10.065, 7.384], [3.974, 6.112, 8.551], [0.024, 1.969, 8.701], [0.023, 5.967, 8.712], [3.978, 1.985, 8.865], [4.031, 9.983, 8.982], [0.004, 10.007, 8.977], [3.96, 4.156, 9.741], [7.974, 3.943, 9.983], [3.947, 7.877, 10.091], [0.088, 0.091, 10.118], [0.104, 7.869, 10.146], [4.007, 11.216, 11.021], [5.862, 4.046, 11.196], [2.043, 3.985, 11.188], [6.014, 7.522, 11.169], [6.061, 0.649, 11.28], [3.95, 2.006, 11.483], [2.061, 7.737, 11.502], [1.873, 0.148, 11.749], [4.279, 10.128, 12.554], [1.813, 9.857, 12.851], [3.959, 5.691, 13.035], [5.941, 5.859, 13.003], [5.972, 2.448, 13.095], [7.967, 2.562, 13.145], [1.962, 5.597, 13.152], [7.951, 5.663, 13.096], [0.034, 8.797, 13.203], [1.932, 2.481, 13.142], [5.99, 8.804, 13.198], [5.523, 11.727, 13.374], [3.808, 4.124, 14.473], [5.916, 4.116, 14.532], [3.662, 10.092, 14.539], [7.881, 7.261, 14.542], [0.026, 4.054, 14.555], [4.09, 7.088, 14.583], [4.0, 1.154, 14.602], [7.853, 1.162, 14.667], [1.972, 7.106, 14.652], [1.91, 1.115, 14.688], [5.797, 10.209, 14.718], [7.874, 10.108, 14.749], [1.982, 5.6, 16.034], [5.782, 5.665, 15.94], [6.11, 2.584, 15.989], [3.892, 8.67, 16.055], [2.099, 11.678, 16.086], [3.978, 2.646, 16.08], [7.884, 5.654, 16.084], [6.013, 8.653, 16.132], [1.857, 2.651, 16.065], [1.767, 8.6, 16.103], [8.022, 11.665, 16.158], [5.897, 11.677, 16.171], [5.922, 1.173, 17.611], [1.944, 10.149, 17.579], [5.995, 7.126, 17.575], [1.993, 4.146, 17.652], [7.931, 4.114, 17.498], [3.812, 1.12, 17.576], [7.864, 10.114, 17.6], [3.889, 7.099, 17.538], [4.073, 4.127, 17.548], [-0.0, 1.175, 17.558], [4.052, 10.136, 17.623], [0.062, 7.15, 17.513], [3.846, 5.644, 19.08], [7.91, 2.648, 19.094], [3.898, 11.677, 19.071], [7.895, 8.64, 19.101], [5.947, 5.663, 19.07], [1.982, 2.605, 19.042], [5.998, 11.651, 19.1], [1.984, 8.623, 19.034], [1.76, 5.66, 19.051], [5.824, 2.627, 19.089], [1.804, 11.693, 19.045], [5.798, 8.634, 19.079], [5.978, 4.151, 20.586], [1.996, 1.119, 20.556], [6.011, 10.155, 20.586], [1.964, 7.159, 20.564], [7.884, 7.167, 20.575], [3.895, 4.157, 20.557], [7.917, 1.152, 20.608], [3.906, 10.168, 20.554], [4.066, 7.131, 20.578], [0.036, 4.148, 20.56], [4.085, 1.13, 20.586], [0.076, 10.171, 20.567], [3.886, 8.679, 22.048], [7.95, 5.624, 22.084], [3.92, 2.621, 22.084], [7.906, 11.647, 22.09], [6.001, 8.666, 22.08], [2.037, 5.632, 22.016], [6.025, 2.665, 22.118], [1.994, 11.691, 22.078], [1.784, 8.66, 22.046], [5.835, 5.648, 22.065], [1.811, 2.641, 22.058], [5.815, 11.661, 22.109]]}}, {"contact_face": "(101)", "contact_strains_percent": [4.8, -3.7], "area_angstrom2": 96.6, "formula": "Al24In24Mo75N39P55", "electron_barrier_eV": 1.39, "hole_barrier_eV": 0.84, "interface_energy_J_per_m2": 1.02, "rough_electron_barriers_at_the_semiconductors_upper_and_lower_faces_from_the_field_in_its_middle_eV": [1.58, 1.21], "k_mesh": [4, 4, 1], "largest_force_eV_per_angstrom": 0.067, "relaxation_settled": true, "thickest_mixed_layer_angstrom": 0.0, "contact_atoms": 114, "contact_atoms_over_3.6_angstrom_from_the_semiconductors": 69, "structure_from_the_learned_potential": {"lattice_angstrom": [[4.012, 8.024, 0.0], [-8.024, 8.024, 0.0], [0.05, 2.703, 38.655]], "species": ["Mo", "Mo", "Mo", "Mo", "Mo", "Mo", "N", "N", "N", "N", "N", "Mo", "Mo", "Mo", "Mo", "Mo", "Mo", "Mo", "Mo", "N", "N", "Mo", "N", "N", "Mo", "Mo", "Mo", "Mo", "Mo", "P", "P", "P", "P", "P", "P", "In", "In", "In", "In", "In", "In", "P", "P", "P", "P", "P", "P", "Al", "Al", "Al", "Al", "Al", "Al", "P", "P", "P", "P", "P", "P", "In", "In", "In", "In", "In", "In", "P", "P", "P", "P", "P", "P", "Al", "Al", "Al", "Al", "Al", "Al", "P", "P", "P", "P", "P", "P", "In", "In", "In", "In", "In", "In", "P", "P", "P", "P", "P", "P", "Al", "Al", "Al", "Al", "Al", "Al", "P", "P", "P", "P", "P", "P", "In", "In", "In", "In", "In", "In", "P", "P", "P", "P", "P", "P", "Al", "Al", "Al", "Al", "Al", "Al", "P", "P", "P", "P", "P", "P", "P", "N", "N", "Mo", "Mo", "N", "N", "Mo", "Mo", "Mo", "N", "Mo", "Mo", "Mo", "N", "N", "Mo", "N", "N", "N", "Mo", "Mo", "Mo", "Mo", "Mo", "Mo", "Mo", "Mo", "Mo", "Mo", "Mo", "N", "N", "N", "N", "N", "Mo", "Mo", "Mo", "Mo", "Mo", "Mo", "Mo", "Mo", "Mo", "Mo", "N", "N", "N", "N", "N", "Mo", "Mo", "Mo", "Mo", "Mo", "Mo", "Mo", "Mo", "Mo", "Mo", "N", "N", "N", "N", "N", "Mo", "Mo", "Mo", "Mo", "Mo", "Mo", "Mo", "Mo", "Mo", "Mo", "N", "N", "N", "N", "N", "Mo", "Mo", "Mo", "Mo", "Mo"], "cartesian_positions_angstrom": [[0.932, 8.248, -15.322], [0.932, 3.488, -15.281], [-3.074, 14.761, -15.269], [-3.034, 9.951, -15.258], [-3.007, 5.13, -15.193], [-0.156, 10.766, -14.381], [1.775, 9.838, -14.326], [1.806, 5.059, -14.255], [-2.172, 6.759, -14.249], [-2.156, 11.547, -14.243], [-6.221, 8.319, -14.235], [-0.261, 1.122, -14.204], [-4.175, 12.411, -14.18], [-0.204, 5.887, -14.169], [-4.191, 7.622, -14.146], [-1.265, 8.469, -13.464], [-1.333, 3.473, -13.431], [-5.219, 9.954, -13.407], [2.707, 6.765, -13.401], [0.693, 2.707, -13.388], [0.729, 7.537, -13.392], [-1.277, 13.222, -13.34], [-3.24, 13.988, -13.341], [-3.188, 9.289, -13.328], [-2.568, 5.869, -12.462], [1.625, 4.254, -12.361], [-6.605, 7.632, -12.32], [1.174, 9.281, -12.27], [-2.014, 10.798, -12.148], [0.406, 11.704, -12.124], [-4.258, 11.582, -11.749], [-0.484, 5.048, -11.744], [-4.464, 6.978, -11.696], [3.313, 8.414, -11.689], [-0.96, 8.686, -11.09], [-6.083, 9.619, -10.262], [2.092, 5.849, -10.107], [-1.946, 13.322, -10.061], [1.836, 10.047, -9.724], [-1.921, 6.4, -9.708], [-2.025, 10.334, -9.368], [-3.947, 13.989, -8.464], [0.036, 2.05, -8.445], [-4.042, 5.982, -8.318], [0.165, 6.094, -8.306], [-4.246, 9.97, -8.315], [0.032, 10.088, -7.975], [-7.997, 8.024, -7.131], [0.04, 4.031, -7.066], [-4.087, 12.033, -7.05], [-4.086, 7.992, -7.007], [0.039, 7.993, -6.882], [-3.971, 4.112, -6.852], [-2.059, 12.046, -5.705], [-6.067, 8.014, -5.706], [1.99, 4.018, -5.697], [2.089, 8.014, -5.698], [-1.925, 4.031, -5.675], [-2.045, 8.007, -5.705], [-2.006, 10.03, -4.14], [-6.018, 6.018, -4.14], [-6.018, 10.03, -4.14], [2.006, 6.018, -4.14], [2.006, 10.03, -4.14], [-2.006, 6.018, -4.14], [0.0, 10.03, -2.588], [-4.012, 6.018, -2.588], [-4.012, 10.03, -2.588], [-4.012, 14.041, -2.588], [0.0, 2.006, -2.588], [0.0, 6.018, -2.588], [0.0, 12.035, -1.294], [-4.012, 8.024, -1.294], [-4.012, 12.035, -1.294], [0.0, 0.0, -1.294], [0.0, 4.012, -1.294], [0.0, 8.024, -1.294], [-2.006, 12.035, 0.0], [-6.018, 8.024, 0.0], [2.006, 4.012, 0.0], [2.006, 8.024, 0.0], [-2.006, 4.012, 0.0], [-2.006, 8.024, 0.0], [-2.006, 10.03, 1.552], [-6.018, 6.018, 1.552], [-6.018, 10.03, 1.552], [2.006, 6.018, 1.552], [2.006, 10.03, 1.552], [-2.006, 6.018, 1.552], [0.0, 10.03, 3.104], [-4.012, 6.018, 3.104], [-4.012, 10.03, 3.104], [-4.012, 14.041, 3.104], [0.0, 2.006, 3.104], [0.0, 6.018, 3.104], [0.0, 12.035, 4.398], [-4.012, 8.024, 4.398], [-4.012, 12.035, 4.398], [0.0, 0.0, 4.398], [0.0, 4.012, 4.398], [0.0, 8.024, 4.398], [-1.976, 12.084, 5.68], [-6.029, 8.005, 5.687], [1.979, 4.001, 5.704], [1.985, 7.989, 5.674], [-2.01, 4.024, 5.703], [-1.974, 7.996, 5.677], [-1.85, 10.046, 7.166], [1.981, 9.999, 7.214], [-6.132, 9.999, 7.268], [1.914, 6.01, 7.29], [-1.95, 6.026, 7.304], [-5.998, 6.037, 7.316], [-3.93, 10.007, 8.512], [-4.076, 13.973, 8.765], [-0.137, 1.83, 8.822], [-3.947, 6.157, 8.856], [0.055, 10.015, 8.868], [-0.025, 5.956, 8.988], [-4.033, 11.866, 9.921], [-3.831, 8.261, 10.075], [-3.836, 4.103, 10.065], [-0.082, 3.796, 10.194], [-3.996, 15.804, 10.321], [0.008, 8.042, 10.327], [-1.94, 12.124, 11.066], [-5.889, 8.846, 11.079], [-6.016, 11.096, 11.218], [1.958, 7.652, 11.603], [-2.0, 8.578, 11.609], [-2.025, 4.132, 11.61], [-2.678, 14.031, 11.816], [-3.717, 6.785, 13.158], [0.323, 10.064, 13.154], [-1.704, 10.796, 13.167], [-1.708, 6.136, 13.152], [0.427, 5.298, 13.172], [-3.661, 11.588, 13.226], [2.301, 9.414, 13.239], [-5.604, 12.474, 13.255], [-5.664, 7.666, 13.269], [-7.614, 8.588, 13.306], [1.285, 6.874, 14.062], [-2.785, 3.628, 14.066], [-2.808, 8.374, 14.083], [-0.872, 12.424, 14.099], [-0.776, 7.658, 14.13], [-2.859, 13.228, 14.166], [-4.787, 9.286, 14.148], [-4.797, 14.127, 14.163], [-0.749, 2.909, 14.165], [-6.726, 10.149, 14.238], [-3.991, 6.006, 15.009], [0.076, 9.258, 15.014], [0.094, 4.516, 15.02], [-3.929, 15.722, 15.044], [-3.953, 10.862, 15.079], [-1.399, 6.672, 15.841], [-1.364, 11.457, 15.88], [-1.366, 1.9, 15.888], [-5.368, 13.099, 15.898], [-5.345, 8.271, 15.922], [-4.578, 9.904, 16.975], [-4.591, 14.714, 16.952], [-0.561, 3.514, 16.94], [-0.576, 8.274, 16.909], [-4.596, 5.075, 16.921], [-2.556, 13.895, 16.88], [-6.568, 10.677, 16.816], [1.454, 7.496, 16.858], [-2.562, 4.268, 16.849], [-2.544, 9.052, 16.865], [-3.576, 11.465, 17.88], [-7.593, 8.244, 17.835], [0.43, 5.057, 17.878], [0.425, 9.828, 17.824], [-3.588, 6.634, 17.84], [-1.606, 10.619, 17.891], [-5.605, 7.447, 17.886], [-5.614, 12.239, 17.869], [2.416, 9.049, 17.872], [-1.601, 5.831, 17.848], [-4.712, 9.076, 18.885], [-4.73, 13.878, 18.859], [-0.712, 2.658, 18.857], [-0.719, 7.457, 18.85], [-0.722, 12.277, 18.837], [-6.232, 6.448, 19.647], [-6.242, 11.263, 19.65], [1.78, 8.039, 19.636], [-2.225, 4.838, 19.626], [-2.235, 9.628, 19.646], [-5.364, 8.081, 20.665], [-5.363, 12.879, 20.663], [-1.358, 1.64, 20.648], [-1.361, 6.465, 20.645], [-1.363, 11.255, 20.611], [-3.348, 12.101, 20.651], [-7.368, 8.901, 20.636], [0.653, 5.668, 20.622], [0.648, 10.467, 20.618], [-3.368, 7.25, 20.595], [-4.389, 9.657, 21.662], [-4.37, 14.44, 21.62], [-0.381, 3.208, 21.635], [-0.366, 8.012, 21.659], [-4.399, 4.821, 21.556], [-2.401, 8.754, 21.65], [-2.352, 13.679, 21.595], [-6.382, 10.434, 21.599], [1.648, 7.209, 21.572], [-2.377, 4.002, 21.563], [-5.516, 7.281, 22.625], [-5.545, 12.059, 22.6], [2.489, 8.822, 22.593], [-1.582, 5.652, 22.591], [-1.566, 10.442, 22.538]]}, "structure_relaxed_in_r2scan": {"lattice_angstrom": [[4.012, 8.024, 0.0], [-8.024, 8.024, 0.0], [0.243, 2.646, 38.632]], "species": ["Mo", "Mo", "Mo", "Mo", "Mo", "Mo", "N", "N", "N", "N", "N", "Mo", "Mo", "Mo", "Mo", "Mo", "Mo", "Mo", "Mo", "N", "N", "Mo", "N", "N", "Mo", "Mo", "Mo", "Mo", "Mo", "P", "P", "P", "P", "P", "P", "In", "In", "In", "In", "In", "In", "P", "P", "P", "P", "P", "P", "Al", "Al", "Al", "Al", "Al", "Al", "P", "P", "P", "P", "P", "P", "In", "In", "In", "In", "In", "In", "P", "P", "P", "P", "P", "P", "Al", "Al", "Al", "Al", "Al", "Al", "P", "P", "P", "P", "P", "P", "In", "In", "In", "In", "In", "In", "P", "P", "P", "P", "P", "P", "Al", "Al", "Al", "Al", "Al", "Al", "P", "P", "P", "P", "P", "P", "In", "In", "In", "In", "In", "In", "P", "P", "P", "P", "P", "P", "Al", "Al", "Al", "Al", "Al", "Al", "P", "P", "P", "P", "P", "P", "P", "N", "N", "Mo", "Mo", "N", "N", "Mo", "Mo", "Mo", "N", "Mo", "Mo", "Mo", "N", "N", "Mo", "N", "N", "N", "Mo", "Mo", "Mo", "Mo", "Mo", "Mo", "Mo", "Mo", "Mo", "Mo", "Mo", "N", "N", "N", "N", "N", "Mo", "Mo", "Mo", "Mo", "Mo", "Mo", "Mo", "Mo", "Mo", "Mo", "N", "N", "N", "N", "N", "Mo", "Mo", "Mo", "Mo", "Mo", "Mo", "Mo", "Mo", "Mo", "Mo", "N", "N", "N", "N", "N", "Mo", "Mo", "Mo", "Mo", "Mo", "Mo", "Mo", "Mo", "Mo", "Mo", "N", "N", "N", "N", "N", "Mo", "Mo", "Mo", "Mo", "Mo"], "cartesian_positions_angstrom": [[0.736, 8.353, -15.336], [0.756, 3.695, -15.196], [-3.316, 14.827, -15.285], [-3.293, 10.032, -15.242], [-3.262, 5.273, -15.214], [-0.37, 10.892, -14.397], [1.586, 9.972, -14.381], [1.649, 5.302, -14.225], [-2.403, 6.893, -14.274], [-2.36, 11.636, -14.284], [-6.481, 8.416, -14.285], [-0.494, 1.178, -14.314], [-4.386, 12.437, -14.198], [-0.444, 6.0, -14.173], [-4.466, 7.715, -14.173], [-1.465, 8.568, -13.448], [-1.647, 3.616, -13.42], [-5.521, 10.069, -13.333], [2.476, 7.0, -13.349], [0.39, 2.769, -13.412], [0.498, 7.676, -13.413], [-1.564, 13.343, -13.355], [-3.538, 14.085, -13.362], [-3.437, 9.351, -13.321], [-2.794, 6.005, -12.533], [1.41, 4.352, -12.461], [-6.86, 7.749, -12.361], [0.911, 9.403, -12.31], [-2.141, 10.784, -12.197], [0.163, 11.836, -12.201], [-4.503, 11.613, -11.697], [-0.724, 5.095, -11.692], [-4.75, 7.011, -11.631], [2.97, 8.146, -11.278], [-1.122, 8.669, -11.055], [-6.116, 9.657, -10.237], [2.054, 5.924, -10.092], [-2.001, 13.336, -9.954], [1.884, 10.167, -9.796], [-1.929, 6.462, -9.676], [-2.058, 10.374, -9.372], [-3.995, 13.954, -8.417], [0.03, 2.062, -8.427], [-4.035, 5.968, -8.312], [0.145, 6.089, -8.293], [-4.269, 9.953, -8.318], [0.041, 10.081, -8.031], [-8.013, 8.016, -7.121], [0.039, 4.031, -7.049], [-4.093, 12.004, -7.026], [-4.085, 7.984, -6.996], [0.036, 8.008, -6.894], [-3.961, 4.075, -6.858], [-2.049, 12.038, -5.709], [-6.072, 8.014, -5.707], [1.986, 4.018, -5.684], [2.076, 8.021, -5.698], [-1.928, 4.027, -5.672], [-2.044, 8.014, -5.71], [-2.006, 10.03, -4.14], [-6.018, 6.018, -4.14], [-6.018, 10.03, -4.14], [2.006, 6.018, -4.14], [2.006, 10.03, -4.14], [-2.006, 6.018, -4.14], [0.0, 10.03, -2.588], [-4.012, 6.018, -2.588], [-4.012, 10.03, -2.588], [-4.012, 14.041, -2.588], [0.0, 2.006, -2.588], [0.0, 6.018, -2.588], [0.0, 12.035, -1.294], [-4.012, 8.024, -1.294], [-4.012, 12.035, -1.294], [0.0, 0.0, -1.294], [0.0, 4.012, -1.294], [0.0, 8.024, -1.294], [-2.006, 12.035, 0.0], [-6.018, 8.024, 0.0], [2.006, 4.012, 0.0], [2.006, 8.024, 0.0], [-2.006, 4.012, 0.0], [-2.006, 8.024, 0.0], [-2.006, 10.03, 1.552], [-6.018, 6.018, 1.552], [-6.018, 10.03, 1.552], [2.006, 6.018, 1.552], [2.006, 10.03, 1.552], [-2.006, 6.018, 1.552], [0.0, 10.03, 3.104], [-4.012, 6.018, 3.104], [-4.012, 10.03, 3.104], [-4.012, 14.041, 3.104], [0.0, 2.006, 3.104], [0.0, 6.018, 3.104], [0.0, 12.035, 4.398], [-4.012, 8.024, 4.398], [-4.012, 12.035, 4.398], [0.0, 0.0, 4.398], [0.0, 4.012, 4.398], [0.0, 8.024, 4.398], [-1.98, 12.085, 5.681], [-6.03, 8.015, 5.696], [1.981, 4.011, 5.71], [1.989, 7.999, 5.686], [-2.009, 4.032, 5.705], [-1.978, 8.001, 5.681], [-1.869, 10.05, 7.156], [1.973, 10.014, 7.212], [-6.129, 10.011, 7.258], [1.921, 6.018, 7.282], [-1.947, 6.029, 7.291], [-6.006, 6.037, 7.297], [-3.937, 10.021, 8.536], [-4.069, 14.005, 8.778], [-0.133, 1.873, 8.822], [-3.953, 6.143, 8.838], [0.034, 10.037, 8.856], [-0.018, 5.975, 8.984], [-4.016, 11.895, 9.916], [-3.839, 8.229, 10.054], [-3.848, 4.099, 10.062], [-0.062, 3.835, 10.192], [-3.976, 15.877, 10.282], [0.005, 8.069, 10.285], [-1.948, 12.18, 11.097], [-5.889, 8.865, 11.085], [-6.004, 11.142, 11.225], [1.973, 7.763, 11.569], [-2.001, 8.484, 11.587], [-2.024, 4.117, 11.616], [-2.72, 14.103, 11.804], [-3.772, 6.805, 13.113], [0.244, 10.138, 13.141], [-1.714, 10.84, 13.187], [-1.788, 6.211, 13.139], [0.436, 5.386, 13.188], [-3.696, 11.634, 13.236], [2.21, 9.567, 13.192], [-5.57, 12.543, 13.236], [-5.582, 7.676, 13.266], [-7.587, 8.673, 13.371], [1.261, 7.012, 14.063], [-2.858, 3.722, 14.096], [-2.854, 8.424, 14.106], [-0.9, 12.494, 14.142], [-0.802, 7.703, 14.164], [-2.889, 13.311, 14.174], [-4.815, 9.35, 14.151], [-4.824, 14.209, 14.187], [-0.769, 2.968, 14.19], [-6.718, 10.251, 14.234], [-4.033, 6.076, 15.055], [0.031, 9.351, 15.036], [0.089, 4.6, 14.985], [-3.95, 15.806, 15.033], [-3.977, 10.924, 15.078], [-1.45, 6.68, 15.809], [-1.428, 11.52, 15.878], [-1.403, 1.951, 15.852], [-5.422, 13.153, 15.866], [-5.353, 8.339, 15.928], [-4.536, 9.958, 16.962], [-4.595, 14.738, 16.928], [-0.54, 3.553, 16.909], [-0.584, 8.3, 16.851], [-4.581, 5.125, 16.898], [-2.592, 13.92, 16.897], [-6.591, 10.722, 16.79], [1.411, 7.513, 16.852], [-2.585, 4.282, 16.869], [-2.579, 9.039, 16.842], [-3.627, 11.591, 17.888], [-7.619, 8.327, 17.801], [0.393, 5.159, 17.882], [0.389, 9.905, 17.804], [-3.601, 6.718, 17.821], [-1.703, 10.652, 17.861], [-5.657, 7.494, 17.883], [-5.684, 12.298, 17.857], [2.358, 9.097, 17.844], [-1.643, 5.906, 17.838], [-4.756, 9.127, 18.849], [-4.802, 13.95, 18.828], [-0.753, 2.706, 18.807], [-0.778, 7.548, 18.83], [-0.803, 12.307, 18.799], [-6.229, 6.507, 19.641], [-6.272, 11.309, 19.63], [1.732, 8.099, 19.607], [-2.214, 4.878, 19.604], [-2.269, 9.718, 19.633], [-5.346, 8.152, 20.652], [-5.407, 12.936, 20.654], [-1.358, 1.686, 20.601], [-1.372, 6.542, 20.608], [-1.374, 11.326, 20.604], [-3.416, 12.162, 20.619], [-7.388, 8.924, 20.608], [0.601, 5.679, 20.615], [0.611, 10.516, 20.601], [-3.406, 7.257, 20.579], [-4.447, 9.788, 21.657], [-4.407, 14.51, 21.65], [-0.424, 3.291, 21.595], [-0.416, 8.118, 21.651], [-4.421, 4.905, 21.521], [-2.521, 8.836, 21.615], [-2.426, 13.729, 21.597], [-6.46, 10.523, 21.593], [1.548, 7.296, 21.53], [-2.44, 4.092, 21.548], [-5.553, 7.334, 22.598], [-5.612, 12.156, 22.593], [2.438, 8.888, 22.515], [-1.593, 5.739, 22.565], [-1.599, 10.473, 22.493]]}}, {"contact_face": "(103)", "contact_strains_percent": [3.4, -2.6], "area_angstrom2": 96.6, "formula": "Al23In24Mo68N38P48", "electron_barrier_eV": 1.05, "hole_barrier_eV": 1.18, "interface_energy_J_per_m2": 1.01, "rough_electron_barriers_at_the_semiconductors_upper_and_lower_faces_from_the_field_in_its_middle_eV": [0.94, 1.17], "k_mesh": [4, 2, 1], "largest_force_eV_per_angstrom": 0.081, "relaxation_settled": true, "thickest_mixed_layer_angstrom": 0.1, "contact_atoms": 106, "contact_atoms_over_3.6_angstrom_from_the_semiconductors": 67, "structure_from_the_learned_potential": {"lattice_angstrom": [[-8.024, 0.0, 0.0], [-4.012, -12.035, 0.0], [2.131, 5.136, 35.784]], "species": ["Mo", "Mo", "Mo", "Mo", "Mo", "N", "N", "Mo", "N", "Mo", "Mo", "Mo", "Mo", "N", "Mo", "Mo", "Mo", "N", "N", "Mo", "N", "Mo", "Mo", "Mo", "N", "Mo", "N", "N", "Mo", "Mo", "P", "P", "P", "P", "P", "P", "In", "In", "In", "In", "In", "In", "P", "P", "P", "P", "P", "P", "Al", "Al", "Al", "Al", "Al", "Al", "P", "P", "P", "P", "P", "P", "In", "In", "In", "In", "In", "In", "P", "P", "P", "P", "P", "P", "Al", "Al", "Al", "Al", "Al", "Al", "P", "P", "P", "P", "P", "P", "In", "In", "In", "In", "In", "In", "P", "P", "P", "P", "P", "P", "Al", "Al", "Al", "Al", "Al", "Al", "P", "P", "P", "P", "P", "P", "In", "In", "In", "In", "In", "In", "P", "P", "P", "P", "P", "P", "Al", "Al", "Al", "Al", "N", "Al", "N", "N", "N", "Mo", "Mo", "Mo", "N", "N", "Mo", "N", "Mo", "Mo", "Mo", "Mo", "Mo", "Mo", "Mo", "Mo", "N", "N", "Mo", "Mo", "N", "Mo", "Mo", "Mo", "Mo", "N", "N", "N", "Mo", "Mo", "Mo", "Mo", "Mo", "Mo", "N", "N", "N", "Mo", "Mo", "Mo", "Mo", "Mo", "Mo", "N", "N", "N", "Mo", "Mo", "Mo", "Mo", "Mo", "Mo", "N", "N", "N", "Mo", "Mo", "Mo", "Mo", "Mo", "Mo", "N", "N", "N", "Mo", "Mo", "Mo", "Mo", "Mo", "Mo", "N", "N", "N"], "cartesian_positions_angstrom": [[-3.123, -7.406, -15.966], [-1.981, -3.297, -15.762], [-4.657, -11.31, -15.693], [-7.325, -10.541, -15.376], [-4.667, -2.518, -15.352], [-4.041, -0.517, -15.345], [-5.353, -4.563, -15.448], [-6.17, -6.514, -15.318], [-6.659, -8.56, -15.348], [-8.852, -5.833, -14.863], [-7.483, -1.802, -14.717], [-10.086, -9.739, -14.699], [-2.28, -1.042, -14.124], [-4.351, -6.955, -14.288], [-3.611, -4.85, -14.139], [-5.095, -9.055, -13.945], [-6.521, -4.329, -13.736], [-5.847, -2.23, -13.621], [-8.443, -10.279, -13.559], [-4.98, -0.322, -13.482], [-7.238, -6.184, -13.54], [-7.783, -8.121, -13.492], [-1.232, -3.558, -13.229], [-2.694, -7.537, -13.237], [-1.959, -5.552, -13.198], [-4.063, -11.497, -13.136], [-0.583, -1.543, -13.056], [-3.284, -9.542, -13.071], [-4.194, -2.992, -12.571], [-6.762, -10.627, -12.501], [-3.236, -0.826, -11.868], [-6.01, -8.362, -11.79], [-10.363, -11.992, -11.446], [-9.24, -7.934, -11.383], [-6.077, -4.105, -11.352], [-2.397, -3.832, -11.112], [-9.851, -9.991, -10.002], [-5.968, -6.232, -9.97], [-6.18, -1.975, -9.916], [-9.901, -5.976, -9.902], [-5.919, -10.302, -9.855], [-2.128, -1.907, -9.594], [-3.883, -9.994, -8.375], [-3.963, -6.09, -8.375], [-7.929, -6.016, -8.294], [-7.95, -10.06, -8.276], [-4.222, -1.97, -8.208], [-8.056, -1.94, -8.211], [-4.051, -4.054, -7.044], [-3.98, -8.031, -7.015], [-7.987, -8.033, -7.006], [-8.018, -4.013, -6.987], [-3.984, -11.954, -6.981], [-8.057, -12.011, -6.943], [-10.002, -8.029, -5.704], [-2.031, -4.024, -5.726], [-5.984, -8.027, -5.699], [-6.021, -4.02, -5.69], [-10.044, -12.018, -5.652], [-6.01, -12.028, -5.698], [-10.03, -10.03, -4.14], [-2.006, -6.018, -4.14], [-6.018, -10.03, -4.14], [-6.018, -6.018, -4.14], [-6.018, -2.006, -4.14], [-2.006, -2.006, -4.14], [-8.024, -10.03, -2.588], [-8.024, -6.018, -2.588], [-4.012, -10.03, -2.588], [-4.012, -6.018, -2.588], [-4.012, -2.006, -2.588], [-8.024, -2.006, -2.588], [-8.024, -8.024, -1.294], [-8.024, -4.012, -1.294], [-4.012, -8.024, -1.294], [-4.012, -4.012, -1.294], [-8.024, -12.035, -1.294], [0.0, 0.0, -1.294], [-10.03, -8.024, 0.0], [-2.006, -4.012, 0.0], [-6.018, -8.024, 0.0], [-6.018, -4.012, 0.0], [-10.03, -12.035, 0.0], [-6.018, -12.035, 0.0], [-10.03, -10.03, 1.552], [-2.006, -6.018, 1.552], [-6.018, -10.03, 1.552], [-6.018, -6.018, 1.552], [-6.018, -2.006, 1.552], [-2.006, -2.006, 1.552], [-8.024, -10.03, 3.104], [-8.024, -6.018, 3.104], [-4.012, -10.03, 3.104], [-4.012, -6.018, 3.104], [-4.012, -2.006, 3.104], [-8.024, -2.006, 3.104], [-8.024, -8.024, 4.398], [-8.024, -4.012, 4.398], [-4.012, -8.024, 4.398], [-4.012, -4.012, 4.398], [-8.024, -12.035, 4.398], [0.0, 0.0, 4.398], [-10.056, -8.072, 5.678], [-2.005, -4.045, 5.641], [-6.01, -8.029, 5.691], [-5.992, -4.035, 5.753], [-10.025, -11.972, 5.725], [-6.031, -12.03, 5.707], [-9.902, -6.04, 7.173], [-5.858, -1.944, 7.236], [-2.027, -2.069, 7.193], [-6.299, -10.008, 7.258], [-5.902, -6.089, 7.336], [-10.058, -9.997, 7.351], [-7.943, -2.244, 8.633], [-8.04, -6.604, 8.732], [-3.808, -5.841, 8.807], [-4.255, -10.062, 8.851], [-3.864, -1.64, 8.931], [-8.153, -9.665, 9.03], [-7.584, -4.488, 9.433], [-3.819, -7.897, 9.79], [-0.984, -0.11, 9.83], [-8.208, -11.615, 10.25], [-6.012, -4.556, 10.455], [-5.194, -2.896, 10.517], [-10.249, -8.302, 10.729], [-8.872, -4.321, 10.886], [-7.524, -0.305, 11.001], [-9.493, -6.321, 11.012], [-10.799, -10.388, 11.02], [-8.242, -2.298, 11.115], [-6.284, -11.504, 11.168], [-4.961, -7.557, 11.287], [-4.201, -5.522, 11.372], [-3.632, -3.528, 11.492], [-2.838, -1.55, 11.524], [-5.486, -9.525, 11.504], [-8.731, -8.908, 12.002], [-5.818, -0.774, 12.122], [-7.194, -4.692, 12.176], [-1.997, -4.086, 12.578], [-3.295, -8.054, 12.548], [-0.737, -0.024, 12.662], [-6.895, -9.317, 12.961], [-5.418, -5.341, 13.088], [-7.431, -11.372, 12.974], [-6.085, -7.342, 13.055], [-4.078, -1.33, 13.209], [-4.797, -3.306, 13.299], [-8.851, -6.53, 13.547], [-10.216, -10.53, 13.63], [-7.491, -2.552, 13.7], [-7.049, -0.453, 13.809], [-9.646, -8.478, 13.803], [-8.38, -4.515, 13.938], [-5.036, -9.725, 14.159], [-2.286, -1.723, 14.232], [-3.669, -5.761, 14.22], [-5.29, -1.017, 14.844], [-6.538, -5.014, 14.794], [-7.87, -9.02, 14.766], [-11.417, -10.258, 15.368], [-8.66, -2.272, 15.45], [-9.982, -6.277, 15.374], [-0.141, -0.199, 15.523], [-1.482, -4.227, 15.586], [-2.75, -8.244, 15.53], [-6.687, -11.51, 15.769], [-4.046, -3.504, 15.845], [-5.373, -7.51, 15.714], [-3.506, -1.428, 15.951], [-4.83, -5.486, 15.992], [-6.172, -9.461, 15.931], [-9.597, -10.7, 16.548], [-6.774, -2.699, 16.353], [-8.298, -6.771, 16.58], [-1.827, -1.986, 17.165], [-3.085, -5.963, 17.144], [-4.527, -10.041, 17.154], [-7.847, -11.27, 17.52], [-5.183, -3.26, 17.626], [-6.473, -7.27, 17.496], [-4.638, -1.209, 17.744], [-5.929, -5.23, 17.787], [-7.336, -9.208, 17.684], [-7.274, -0.464, 18.087], [-8.66, -4.408, 18.266], [-9.933, -8.48, 18.122], [-7.917, -2.47, 18.02], [-9.411, -6.435, 18.331], [-10.788, -10.429, 18.24], [-6.051, -11.675, 18.605], [-3.385, -3.724, 18.65], [-4.8, -7.634, 18.787], [-6.326, -2.957, 19.4], [-7.592, -6.957, 19.258], [-9.019, -11.008, 19.261], [-0.437, -0.208, 19.788], [-1.797, -4.217, 19.983], [-3.078, -8.232, 19.835]]}, "structure_relaxed_in_r2scan": {"lattice_angstrom": [[-8.024, 0.0, 0.0], [-4.012, -12.035, 0.0], [2.294, 5.007, 35.851]], "species": ["Mo", "Mo", "Mo", "Mo", "Mo", "N", "N", "Mo", "N", "Mo", "Mo", "Mo", "Mo", "N", "Mo", "Mo", "Mo", "N", "N", "Mo", "N", "Mo", "Mo", "Mo", "N", "Mo", "N", "N", "Mo", "Mo", "P", "P", "P", "P", "P", "P", "In", "In", "In", "In", "In", "In", "P", "P", "P", "P", "P", "P", "Al", "Al", "Al", "Al", "Al", "Al", "P", "P", "P", "P", "P", "P", "In", "In", "In", "In", "In", "In", "P", "P", "P", "P", "P", "P", "Al", "Al", "Al", "Al", "Al", "Al", "P", "P", "P", "P", "P", "P", "In", "In", "In", "In", "In", "In", "P", "P", "P", "P", "P", "P", "Al", "Al", "Al", "Al", "Al", "Al", "P", "P", "P", "P", "P", "P", "In", "In", "In", "In", "In", "In", "P", "P", "P", "P", "P", "P", "Al", "Al", "Al", "Al", "N", "Al", "N", "N", "N", "Mo", "Mo", "Mo", "N", "N", "Mo", "N", "Mo", "Mo", "Mo", "Mo", "Mo", "Mo", "Mo", "Mo", "N", "N", "Mo", "Mo", "N", "Mo", "Mo", "Mo", "Mo", "N", "N", "N", "Mo", "Mo", "Mo", "Mo", "Mo", "Mo", "N", "N", "N", "Mo", "Mo", "Mo", "Mo", "Mo", "Mo", "N", "N", "N", "Mo", "Mo", "Mo", "Mo", "Mo", "Mo", "N", "N", "N", "Mo", "Mo", "Mo", "Mo", "Mo", "Mo", "N", "N", "N", "Mo", "Mo", "Mo", "Mo", "Mo", "Mo", "N", "N", "N"], "cartesian_positions_angstrom": [[-3.117, -7.302, -15.987], [-1.93, -3.222, -15.731], [-4.638, -11.229, -15.699], [-7.23, -10.493, -15.408], [-4.617, -2.34, -15.344], [-3.925, -0.425, -15.479], [-5.308, -4.459, -15.441], [-6.141, -6.436, -15.326], [-6.648, -8.469, -15.362], [-8.825, -5.758, -14.896], [-7.42, -1.74, -14.794], [-10.083, -9.737, -14.742], [-2.287, -0.912, -14.067], [-4.301, -6.874, -14.3], [-3.619, -4.733, -14.075], [-5.099, -8.968, -13.946], [-6.533, -4.307, -13.735], [-5.815, -2.198, -13.663], [-8.416, -10.228, -13.695], [-4.902, -0.301, -13.526], [-7.26, -6.117, -13.544], [-7.715, -8.052, -13.483], [-1.187, -3.476, -13.239], [-2.677, -7.468, -13.274], [-1.943, -5.507, -13.244], [-4.075, -11.443, -13.143], [-0.551, -1.488, -13.122], [-3.264, -9.472, -13.157], [-4.214, -3.047, -12.559], [-6.751, -10.534, -12.556], [-3.208, -0.719, -11.785], [-5.992, -8.265, -11.781], [-10.35, -11.972, -11.468], [-9.272, -7.941, -11.377], [-6.134, -4.069, -11.329], [-2.391, -3.852, -11.118], [-9.817, -10.011, -9.975], [-5.964, -6.192, -9.951], [-6.236, -1.942, -9.912], [-9.908, -5.99, -9.889], [-5.838, -10.276, -9.91], [-2.209, -1.932, -9.598], [-3.852, -10.007, -8.37], [-3.964, -6.077, -8.368], [-7.933, -6.031, -8.292], [-7.887, -10.074, -8.312], [-4.277, -1.97, -8.2], [-8.114, -1.94, -8.224], [-4.07, -4.044, -7.034], [-3.973, -8.034, -7.02], [-7.971, -8.051, -7.012], [-8.038, -4.016, -6.996], [-3.992, -11.968, -6.98], [-8.051, -12.013, -6.947], [-9.993, -8.032, -5.709], [-2.046, -4.024, -5.724], [-5.971, -8.029, -5.698], [-6.043, -4.02, -5.687], [-10.045, -12.016, -5.657], [-6.012, -12.029, -5.691], [-10.03, -10.03, -4.14], [-2.006, -6.018, -4.14], [-6.018, -10.03, -4.14], [-6.018, -6.018, -4.14], [-6.018, -2.006, -4.14], [-2.006, -2.006, -4.14], [-8.024, -10.03, -2.588], [-8.024, -6.018, -2.588], [-4.012, -10.03, -2.588], [-4.012, -6.018, -2.588], [-4.012, -2.006, -2.588], [-8.024, -2.006, -2.588], [-8.024, -8.024, -1.294], [-8.024, -4.012, -1.294], [-4.012, -8.024, -1.294], [-4.012, -4.012, -1.294], [-8.024, -12.035, -1.294], [0.0, 0.0, -1.294], [-10.03, -8.024, 0.0], [-2.006, -4.012, 0.0], [-6.018, -8.024, 0.0], [-6.018, -4.012, 0.0], [-10.03, -12.035, 0.0], [-6.018, -12.035, 0.0], [-10.03, -10.03, 1.552], [-2.006, -6.018, 1.552], [-6.018, -10.03, 1.552], [-6.018, -6.018, 1.552], [-6.018, -2.006, 1.552], [-2.006, -2.006, 1.552], [-8.024, -10.03, 3.104], [-8.024, -6.018, 3.104], [-4.012, -10.03, 3.104], [-4.012, -6.018, 3.104], [-4.012, -2.006, 3.104], [-8.024, -2.006, 3.104], [-8.024, -8.024, 4.398], [-8.024, -4.012, 4.398], [-4.012, -8.024, 4.398], [-4.012, -4.012, 4.398], [-8.024, -12.035, 4.398], [0.0, 0.0, 4.398], [-10.044, -8.082, 5.697], [-2.005, -4.054, 5.641], [-6.006, -8.018, 5.703], [-5.998, -4.056, 5.742], [-10.029, -11.935, 5.693], [-6.034, -12.018, 5.735], [-9.862, -6.048, 7.18], [-5.915, -1.929, 7.148], [-2.083, -2.092, 7.184], [-6.254, -9.978, 7.295], [-5.853, -6.087, 7.364], [-9.975, -10.012, 7.402], [-7.987, -2.16, 8.617], [-7.988, -6.528, 8.75], [-3.747, -5.911, 8.847], [-4.179, -10.113, 8.862], [-3.99, -1.665, 8.798], [-8.055, -9.712, 9.123], [-7.526, -4.407, 9.461], [-3.721, -7.964, 9.858], [-0.862, -0.147, 9.901], [-8.135, -11.701, 10.276], [-5.932, -4.517, 10.461], [-5.034, -2.889, 10.524], [-10.175, -8.323, 10.848], [-8.741, -4.326, 10.941], [-7.446, -0.315, 11.095], [-9.404, -6.315, 11.043], [-10.74, -10.41, 11.124], [-8.149, -2.304, 11.177], [-6.154, -11.569, 11.25], [-4.825, -7.559, 11.346], [-4.123, -5.503, 11.408], [-3.486, -3.519, 11.511], [-2.728, -1.549, 11.706], [-5.504, -9.53, 11.632], [-8.471, -8.946, 11.888], [-5.728, -0.789, 12.119], [-7.062, -4.738, 12.194], [-1.837, -4.062, 12.638], [-3.203, -8.032, 12.667], [-0.575, 0.012, 12.777], [-6.763, -9.282, 13.23], [-5.279, -5.294, 13.218], [-7.333, -11.353, 13.073], [-5.927, -7.335, 13.089], [-4.031, -1.245, 13.36], [-4.629, -3.285, 13.321], [-8.734, -6.561, 13.505], [-10.096, -10.514, 13.626], [-7.341, -2.586, 13.724], [-6.877, -0.49, 13.875], [-9.424, -8.522, 13.765], [-8.223, -4.558, 13.962], [-4.848, -9.741, 14.203], [-2.203, -1.756, 14.322], [-3.477, -5.776, 14.169], [-5.187, -1.015, 15.027], [-6.436, -4.996, 14.912], [-7.842, -9.051, 15.005], [-11.226, -10.289, 15.438], [-8.492, -2.307, 15.473], [-9.81, -6.293, 15.398], [0.017, -0.235, 15.591], [-1.354, -4.247, 15.596], [-2.573, -8.269, 15.516], [-6.567, -11.51, 15.912], [-3.902, -3.518, 15.908], [-5.156, -7.509, 15.817], [-3.377, -1.444, 16.053], [-4.62, -5.5, 15.971], [-5.996, -9.464, 15.952], [-9.403, -10.72, 16.549], [-6.608, -2.726, 16.401], [-8.103, -6.801, 16.602], [-1.65, -1.976, 17.188], [-2.92, -6.035, 17.194], [-4.332, -10.03, 17.208], [-7.72, -11.291, 17.692], [-5.018, -3.268, 17.687], [-6.295, -7.27, 17.544], [-4.474, -1.236, 17.846], [-5.711, -5.248, 17.797], [-7.11, -9.259, 17.747], [-7.131, -0.495, 18.149], [-8.493, -4.421, 18.319], [-9.802, -8.504, 18.184], [-7.734, -2.519, 18.065], [-9.239, -6.476, 18.372], [-10.595, -10.478, 18.291], [-5.878, -11.728, 18.657], [-3.211, -3.803, 18.698], [-4.506, -7.707, 18.671], [-6.169, -2.966, 19.458], [-7.446, -6.986, 19.28], [-8.888, -11.022, 19.439], [-0.261, -0.243, 19.83], [-1.656, -4.244, 20.027], [-2.922, -8.256, 19.932]]}}, {"contact_face": "(100)", "contact_strains_percent": [1.3, -5.7], "area_angstrom2": 64.4, "formula": "Al16In16Mo52N29P36", "electron_barrier_eV": 1.24, "hole_barrier_eV": 1.0, "interface_energy_J_per_m2": 0.41, "rough_electron_barriers_at_the_semiconductors_upper_and_lower_faces_from_the_field_in_its_middle_eV": [1.38, 1.09], "k_mesh": [4, 4, 1], "largest_force_eV_per_angstrom": 0.082, "relaxation_settled": true, "thickest_mixed_layer_angstrom": 0.3, "contact_atoms": 81, "contact_atoms_over_3.6_angstrom_from_the_semiconductors": 55, "structure_from_the_learned_potential": {"lattice_angstrom": [[8.024, 0.0, 0.0], [0.0, 8.024, 0.0], [2.227, -2.043, 38.75]], "species": ["Mo", "Mo", "N", "N", "N", "Mo", "Mo", "Mo", "N", "Mo", "Mo", "Mo", "N", "Mo", "Mo", "N", "Mo", "N", "Mo", "N", "Mo", "P", "Mo", "P", "P", "P", "In", "In", "In", "In", "P", "P", "P", "P", "Al", "Al", "Al", "Al", "P", "P", "P", "P", "In", "In", "In", "In", "P", "P", "P", "P", "Al", "Al", "Al", "Al", "P", "P", "P", "P", "In", "In", "In", "In", "P", "P", "P", "P", "Al", "Al", "Al", "Al", "P", "P", "P", "P", "In", "In", "In", "In", "P", "P", "P", "P", "Al", "Al", "Al", "Al", "P", "P", "P", "P", "N", "N", "N", "Mo", "N", "Mo", "N", "Mo", "Mo", "Mo", "Mo", "Mo", "Mo", "N", "N", "Mo", "Mo", "Mo", "Mo", "N", "N", "Mo", "Mo", "Mo", "Mo", "Mo", "Mo", "N", "N", "Mo", "Mo", "N", "N", "Mo", "Mo", "Mo", "Mo", "Mo", "Mo", "N", "N", "Mo", "Mo", "N", "N", "Mo", "Mo", "Mo", "Mo", "Mo", "Mo", "N", "N", "Mo", "Mo", "N", "N", "Mo", "Mo"], "cartesian_positions_angstrom": [[1.8, 3.971, -15.338], [1.755, 7.991, -15.273], [3.902, 7.996, -15.264], [1.949, 5.98, -15.2], [1.941, 1.965, -15.183], [4.067, 1.959, -15.182], [6.006, 7.96, -15.147], [6.009, 4.003, -15.069], [3.894, 3.998, -15.088], [7.905, 5.937, -15.112], [7.863, 2.021, -15.11], [4.038, 6.017, -14.942], [6.132, 0.013, -13.139], [0.148, 7.906, -13.094], [5.976, 2.018, -13.091], [3.912, 1.896, -13.068], [8.015, 4.003, -13.006], [0.154, 1.955, -13.037], [3.95, 4.022, -12.999], [0.105, 5.966, -13.021], [5.981, 6.029, -12.998], [3.647, 6.371, -12.611], [2.094, 1.894, -12.378], [2.15, 7.643, -11.629], [5.95, 3.978, -11.554], [1.988, 4.094, -11.469], [5.988, 6.421, -10.101], [6.029, 1.654, -10.033], [2.035, 1.971, -9.659], [1.957, 5.981, -9.64], [4.104, 6.036, -8.325], [7.876, 6.041, -8.304], [7.95, 2.009, -8.286], [4.122, 2.005, -8.27], [7.996, 4.027, -7.005], [4.051, 4.029, -7.009], [8.01, 0.009, -6.981], [4.024, 8.024, -6.983], [6.018, -0.003, -5.679], [6.024, 4.013, -5.681], [2.007, -0.002, -5.702], [2.013, 4.018, -5.732], [6.018, 6.018, -4.14], [6.018, 2.006, -4.14], [2.006, 6.018, -4.14], [2.006, 2.006, -4.14], [0.0, 6.018, -2.588], [0.0, 2.006, -2.588], [4.012, 6.018, -2.588], [4.012, 2.006, -2.588], [0.0, 0.0, -1.294], [8.024, 4.012, -1.294], [4.012, 8.024, -1.294], [4.012, 4.012, -1.294], [6.018, 0.0, 0.0], [6.018, 4.012, 0.0], [2.006, 0.0, 0.0], [2.006, 4.012, 0.0], [6.018, 6.018, 1.552], [6.018, 2.006, 1.552], [2.006, 6.018, 1.552], [2.006, 2.006, 1.552], [0.0, 6.018, 3.104], [0.0, 2.006, 3.104], [4.012, 6.018, 3.104], [4.012, 2.006, 3.104], [0.0, 0.0, 4.398], [8.024, 4.012, 4.398], [4.012, 8.024, 4.398], [4.012, 4.012, 4.398], [6.012, -0.013, 5.69], [6.01, 4.004, 5.701], [2.013, -0.026, 5.683], [2.013, 3.978, 5.687], [2.081, 5.98, 7.239], [6.019, 1.986, 7.253], [2.042, 1.966, 7.251], [5.906, 6.015, 7.275], [8.018, 5.943, 8.693], [0.022, 1.93, 8.774], [4.032, 2.244, 8.834], [3.965, 6.365, 8.85], [4.008, 4.334, 9.946], [0.026, 7.92, 9.965], [0.018, 3.967, 9.974], [4.079, 1.093, 10.888], [2.176, 7.711, 11.178], [6.026, 7.845, 11.251], [6.031, 3.943, 11.277], [2.014, 3.972, 11.301], [0.017, 1.943, 12.784], [7.998, 5.979, 12.808], [4.016, 1.955, 12.742], [5.974, 1.977, 12.837], [1.85, 7.988, 12.888], [5.867, 5.918, 12.817], [4.003, 5.888, 12.835], [2.09, 5.878, 12.906], [2.077, 2.08, 12.908], [8.029, 3.974, 12.929], [7.777, 7.966, 12.963], [0.06, 1.968, 14.949], [0.122, 5.915, 14.963], [6.007, 5.949, 14.873], [5.962, 1.946, 14.906], [3.85, 1.947, 14.921], [3.862, 5.939, 14.975], [1.982, 7.967, 15.006], [2.01, 3.916, 15.027], [4.048, 7.955, 14.991], [4.077, 3.94, 15.031], [6.175, 7.956, 15.075], [6.191, 3.95, 15.106], [7.822, 7.958, 17.075], [7.843, 3.948, 17.094], [2.152, 1.934, 17.183], [2.152, 5.953, 17.173], [0.046, 1.939, 17.187], [0.053, 5.953, 17.15], [3.985, 7.961, 17.088], [4.017, 3.944, 17.117], [1.871, 7.956, 17.141], [1.901, 3.942, 17.132], [5.957, 1.942, 17.114], [5.954, 5.948, 17.121], [3.942, 1.937, 19.222], [3.917, 5.952, 19.191], [6.255, 3.944, 19.369], [6.26, 7.961, 19.399], [4.177, 3.945, 19.278], [4.17, 7.953, 19.267], [8.155, 1.947, 19.324], [8.084, 5.944, 19.337], [6.04, 1.938, 19.253], [6.0, 5.956, 19.195], [2.077, 3.926, 19.298], [2.073, 7.972, 19.259], [7.984, 3.944, 21.371], [8.01, 7.962, 21.414], [2.328, 5.952, 21.525], [2.275, 1.934, 21.428], [0.247, 5.948, 21.418], [0.175, 1.946, 21.564], [4.161, 3.924, 21.441], [4.215, 7.977, 21.439], [2.05, 3.947, 21.429], [2.09, 7.95, 21.426], [6.161, 5.973, 21.408], [6.094, 1.919, 21.437]]}, "structure_relaxed_in_r2scan": {"lattice_angstrom": [[8.024, 0.0, 0.0], [0.0, 8.024, 0.0], [2.083, -2.123, 38.898]], "species": ["Mo", "Mo", "N", "N", "N", "Mo", "Mo", "Mo", "N", "Mo", "Mo", "Mo", "N", "Mo", "Mo", "N", "Mo", "N", "Mo", "N", "Mo", "P", "Mo", "P", "P", "P", "In", "In", "In", "In", "P", "P", "P", "P", "Al", "Al", "Al", "Al", "P", "P", "P", "P", "In", "In", "In", "In", "P", "P", "P", "P", "Al", "Al", "Al", "Al", "P", "P", "P", "P", "In", "In", "In", "In", "P", "P", "P", "P", "Al", "Al", "Al", "Al", "P", "P", "P", "P", "In", "In", "In", "In", "P", "P", "P", "P", "Al", "Al", "Al", "Al", "P", "P", "P", "P", "N", "N", "N", "Mo", "N", "Mo", "N", "Mo", "Mo", "Mo", "Mo", "Mo", "Mo", "N", "N", "Mo", "Mo", "Mo", "Mo", "N", "N", "Mo", "Mo", "Mo", "Mo", "Mo", "Mo", "N", "N", "Mo", "Mo", "N", "N", "Mo", "Mo", "Mo", "Mo", "Mo", "Mo", "N", "N", "Mo", "Mo", "N", "N", "Mo", "Mo", "Mo", "Mo", "Mo", "Mo", "N", "N", "Mo", "Mo", "N", "N", "Mo", "Mo"], "cartesian_positions_angstrom": [[1.84, 4.069, -15.371], [1.819, 8.085, -15.29], [3.933, 8.107, -15.317], [1.952, 6.075, -15.257], [1.964, 2.066, -15.232], [4.106, 2.068, -15.084], [6.019, 8.064, -15.167], [6.04, 4.089, -15.131], [3.946, 4.101, -15.155], [7.903, 6.044, -15.159], [7.89, 2.093, -15.167], [4.032, 6.11, -14.966], [6.2, 0.061, -13.22], [0.205, 8.034, -13.062], [6.002, 2.062, -13.09], [3.925, 1.931, -13.017], [8.01, 4.077, -13.131], [0.198, 2.059, -13.144], [3.945, 4.068, -13.063], [0.06, 6.065, -13.143], [6.002, 6.059, -13.009], [3.644, 6.46, -12.643], [2.091, 1.971, -12.382], [2.159, 7.702, -11.59], [5.971, 4.034, -11.569], [1.976, 4.157, -11.463], [5.998, 6.393, -10.079], [6.032, 1.695, -10.096], [2.008, 2.011, -9.651], [1.974, 6.003, -9.627], [4.113, 6.029, -8.319], [7.888, 6.038, -8.299], [7.92, 1.992, -8.31], [4.126, 1.984, -8.324], [7.992, 4.013, -7.007], [4.058, 4.008, -7.024], [8.006, 0.003, -6.973], [4.024, 8.019, -6.991], [6.01, 0.0, -5.672], [6.018, 4.011, -5.678], [2.009, 0.0, -5.705], [2.017, 4.013, -5.738], [6.018, 6.018, -4.14], [6.018, 2.006, -4.14], [2.006, 6.018, -4.14], [2.006, 2.006, -4.14], [0.0, 6.018, -2.588], [0.0, 2.006, -2.588], [4.012, 6.018, -2.588], [4.012, 2.006, -2.588], [0.0, 0.0, -1.294], [8.024, 4.012, -1.294], [4.012, 8.024, -1.294], [4.012, 4.012, -1.294], [6.018, 0.0, 0.0], [6.018, 4.012, 0.0], [2.006, 0.0, 0.0], [2.006, 4.012, 0.0], [6.018, 6.018, 1.552], [6.018, 2.006, 1.552], [2.006, 6.018, 1.552], [2.006, 2.006, 1.552], [0.0, 6.018, 3.104], [0.0, 2.006, 3.104], [4.012, 6.018, 3.104], [4.012, 2.006, 3.104], [0.0, 0.0, 4.398], [8.024, 4.012, 4.398], [4.012, 8.024, 4.398], [4.012, 4.012, 4.398], [6.012, -0.001, 5.701], [6.009, 4.017, 5.712], [2.014, -0.01, 5.698], [2.015, 3.998, 5.704], [2.107, 6.003, 7.263], [6.012, 1.998, 7.261], [2.043, 1.984, 7.262], [5.91, 6.026, 7.283], [8.028, 5.98, 8.708], [0.018, 1.972, 8.78], [4.03, 2.198, 8.858], [3.994, 6.356, 8.886], [4.016, 4.3, 9.946], [-0.004, 7.962, 9.974], [0.012, 4.003, 10.004], [4.061, 1.056, 10.922], [2.104, 7.753, 11.255], [6.053, 7.87, 11.346], [6.037, 3.966, 11.308], [2.021, 3.993, 11.325], [-0.002, 1.97, 12.902], [7.984, 5.995, 12.924], [4.01, 1.956, 12.756], [5.937, 2.012, 12.924], [1.829, 8.003, 13.004], [5.845, 5.907, 12.91], [3.99, 5.873, 12.909], [2.073, 5.892, 12.983], [2.056, 2.085, 12.956], [8.045, 3.995, 13.092], [7.775, 7.985, 13.091], [0.058, 1.981, 15.031], [0.104, 5.94, 15.039], [5.986, 5.957, 14.98], [5.948, 1.971, 15.014], [3.837, 1.956, 14.994], [3.861, 5.955, 15.072], [1.959, 7.965, 15.136], [2.01, 3.942, 15.173], [4.041, 7.975, 15.052], [4.084, 3.954, 15.071], [6.166, 7.973, 15.152], [6.17, 3.964, 15.232], [7.752, 7.966, 17.265], [7.779, 3.959, 17.338], [2.129, 1.947, 17.186], [2.103, 5.965, 17.201], [0.05, 1.951, 17.254], [0.004, 5.964, 17.231], [3.915, 7.967, 17.193], [3.943, 3.961, 17.192], [1.798, 7.97, 17.242], [1.828, 3.954, 17.244], [5.952, 1.962, 17.243], [5.896, 5.955, 17.222], [3.802, 1.951, 19.327], [3.817, 5.962, 19.314], [6.154, 3.966, 19.501], [6.148, 7.966, 19.518], [4.079, 3.953, 19.354], [4.078, 7.971, 19.353], [7.995, 1.953, 19.394], [7.989, 5.969, 19.407], [5.872, 1.953, 19.366], [5.883, 5.966, 19.288], [1.961, 3.953, 19.407], [1.958, 7.972, 19.373], [7.86, 3.96, 21.573], [7.864, 7.97, 21.574], [2.184, 5.965, 21.612], [2.158, 1.95, 21.586], [0.102, 5.965, 21.495], [0.054, 1.953, 21.606], [4.035, 3.959, 21.533], [4.06, 7.965, 21.546], [1.914, 3.962, 21.51], [1.938, 7.969, 21.506], [6.008, 5.968, 21.522], [5.975, 1.953, 21.523]]}}], "notes_on_the_results": {"notes": ["in cells 1, 2 and 4 the two interfaces together are rich in the semiconductor's anions, as the search could choose among a face's endings and add atoms; a real contact with fewer to draw on could have another barrier", "the search could add or remove atoms at the chemical potentials given, as if from a reservoir, and the interface energy includes what that gained; had the two crystals been their only source, with pure elements left over or the alloy's proportions shifted, the same cells would give 1.09 J/m², or less if those elements reacted in turn", "the learned potential has this contact's own cell up to 4% from r²SCAN's, so its choice of cells, and the strain energy that the interface energy rests on, are less sure", "along (001) this ordered alloy is a stack of pure planes, and the search tried only three of each face's four endings, so which parent compound's layer meets the contact, and a surplus of up to a plane, may come from that limit or from only a slight preference"]}, "run_times": ["structure search with the learned potential PET-MAD, 8 runs (140 to 220 atoms): 776 to 1,060 s each on 16 vCPUs (AMD EPYC, Intel Xeon).", "r²SCAN relaxation in our DFT code, 4 runs (149 to 220 atoms): 636 to 1,317 s each on 16 vCPUs (AMD EPYC, Intel Xeon).", "r²SCAN single point in our DFT code (220 atoms): 166 s on 60 vCPUs (AMD EPYC).", "r²SCAN single point in our DFT code (217 atoms): 158 s on 60 vCPUs (AMD EPYC).", "r²SCAN single point in our DFT code, 2 runs (149 to 201 atoms): 196 to 200 s each on 16 vCPUs (AMD EPYC)."]}